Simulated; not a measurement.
{"formula": "AuPaBr6", "space_group": "P-1", "property": "spin–orbit splittings at the band edges", "method": {"name": "r²SCAN with spin–orbit coupling", "program": "dft", "known_error": "In our tests on 11 semiconductors with no atom heavier than tellurium, r²SCAN's split-off energies were typically 5% under the measured ones (in Carrier and Wei, arXiv:cond-mat/0403409), while its gaps are usually too narrow, and its spin splittings have had only one test against measurement (Sakano et al., arXiv:1205.3005)."}, "notes": ["The bands, and so the gap, were made self-consistent with spin–orbit coupling, with no atom moved.", "The crystal has an inversion, which with time reversal keeps every level twofold, so no band's spins are split.", "Coordinates of k are in the reciprocal axes of the conventional cell.", "The remaining notes are on the crystal's structure and ground state.", "Few compounds of Pa have been made, so a missing competing phase is likelier than usual.", "Where empty 5f levels set the gap, that in r²SCAN+rVV10 can be far narrower than a hybrid functional's, and we haven't tested it against measurement.", "With spin–orbit coupling a gap in r²SCAN+rVV10 is usually too narrow, so it needn't be nearer the real one than the gap without."], "structure": {"cell": {"a": 7.103, "b": 6.623, "c": 7.311, "alpha": 111.1, "beta": 94.46, "gamma": 120.01}, "sites": [["Au", "1a", 0, 0, 0], ["Pa", "1d", 0.5, 0, 0], ["Br", "2i", 0.1075, 0.839, 0.7016], ["Br", "2i", 0.2623, 0.799, 0.2278], ["Br", "2i", 0.4196, 0.534, 0.7556]], "relaxed_in": "r²SCAN+rVV10", "starting_structure": "a calculated one from the Alexandria database"}, "values": {"r²SCAN_gap_without_the_coupling_eV": 1.66, "r²SCAN_gap_with_the_coupling_eV": 1.45, "valence_top_at": "near k = (0.04, 0.12, 0.33)", "conduction_bottom_at": "near k = (0, 0.42, −0.67)", "valence_spin_splitting_meV": 0, "valence_spin_splitting_coefficient_α_eV_Å": 0, "conduction_spin_splitting_meV": 0, "conduction_spin_splitting_coefficient_α_eV_Å": 0}, "ground_state": {"method": "r²SCAN+rVV10", "program": "dft", "energy_above_hull_meV_per_atom": 16, "magnetic_order": "none"}, "notes_on_the_results": {"notes": ["Without the coupling, neither edge is a threefold level that lies clear of the other bands, so no split-off energy is given."]}, "run_times": {"this_property": ["r²SCAN single point (8 atoms, 48 k-points): 27 s on 4 vCPUs (Intel Xeon).", "r²SCAN single point (8 atoms, 180 k-points): 16 s on 16 vCPUs (Intel Xeon).", "r²SCAN single point with band energies (8 atoms, 48 k-points, bands at 155 k-points): 11 s on 16 vCPUs (Intel Xeon).", "r²SCAN single point with band energies, 2 runs (8 atoms, 48 k-points): 22 s (bands at 47 k-points) and 23 s (bands at 30 k-points) on 4 vCPUs (Intel Xeon).", "r²SCAN+SOC single point with band energies (8 atoms, 48 k-points, with a search for the band edges over many further k-points): 19 s on 16 vCPUs (Intel Xeon).", "Together these used 17 vCPU-minutes."]}}